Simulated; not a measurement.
{"formula": "PdAu2Sn4", "space_group": "R-3m", "property": "optical response and colour of a metal", "method": {"name": "r²SCAN", "program": "dft", "known_error": "In our tests on 21 metals, its reflectance near 633 nm missed the measured one by 4 percentage points in the median, but by 19 to 28 in copper, TiN and AuAl₂, and in an earlier test by 38 in VN."}, "notes": ["The spectrum is that of independent particles, without local fields or spin–orbit coupling. The free electrons' damping isn't calculated, but taken as 0.1 eV. The transitions between bands are smeared by 0.1 eV, and their lifetimes, which would smooth peaks and dips, are left out.", "A reflectance is a flat surface's at normal incidence, and the colour is that of its mirror reflection in daylight. They and ε are means over polarisations. The film is free-standing and has that mean ε, and the sunlight is AM1.5G. The sphere is far smaller than the wavelength, and a value for a range is a mean over photon energy.", "r²SCAN puts the filled d bands of Au too high, so any transitions from them begin too low, in a true metal by some tenths of an eV.", "The lowest plasmon is taken as the first energy at which ε₁ rises through zero with an ε₂ under 2, or under 5 if that zero is sharp. The strongest peak of energy loss can lie far higher. Over 8 eV ε₁ often grazes zero, so the plasmon can be many eV wide, and another zero could have counted. Its energy hasn't been tested against measurement."], "caution": "The crystal's structure or ground state is in some doubt; see the notes after the results.", "structure": {"cell": {"a": 4.436, "c": 28.334}, "sites": [["Pd", "3a", 0, 0, 0], ["Au", "6c", 0, 0, 0.0974], ["Sn", "6c", 0, 0, 0.2008], ["Sn", "6c", 0, 0, 0.3743]], "relaxed_in": "r²SCAN", "starting_structure": "a calculated one from the Alexandria database"}, "values": {"unscreened_plasma_energy_of_free_electrons_eV": 6.26, "least_unscreened_plasma_energy_over_polarisations_eV": 5.64, "polarisation_of_plasmon_and_onset": "across c", "lowest_plasmon_eV": 13.11, "interband_onset_eV": null, "reflectance_percent": {"450 nm": 70, "550 nm": 72, "633 nm": 70, "650 nm": 70}, "permittivity_at_633_nm": {"ε1": -14, "ε2": 25}, "interband_ε2": {"0.5 eV": 75, "0.75 eV": 54, "1 eV": 57, "1.25 eV": 33, "1.5 eV": 26, "2 eV": 24, "3 eV": 10, "5 eV": 5.0}, "plasmonic_quality_−ε1/ε2_at_633_nm": 0.56, "colour_CIELAB": {"L*": 88, "a*": -1, "b*": 1, "C*": 2}, "sunlight_absorbed_by_an_opaque_piece_percent": 26, "daylight_through_a_10_nm_film_percent": 18, "width_of_hyperbolic_range_eV": 0.0, "absorption_of_a_small_sphere_in_water_um2_per_um3": {"400 to 700 nm": 12, "700 to 1350 nm": 3.3}, "mean_interband_ε2_from_800_to_2500_nm": 47}, "ground_state": {"method": "r²SCAN", "program": "dft", "energy_above_hull_meV_per_atom": 45, "magnetic_order": "none"}, "notes_on_the_results": {"notes": ["The free electrons' plasma energy is 6.26 eV (6.5 across c and 5.6 along c). The plasmon is given for light polarised across c, where the crystal conducts best. With the transitions between bands, the lowest plasmon lies at 13.11 eV, where that polarisation's ε₁ rises through zero and ε₂, with the free electrons' part, is 1.0.", "For light polarised across c, the ε₂ of the transitions between bands is already over 1 at 0.3 eV, the lowest energy that is looked at, so no onset is given. A clear window, in which it stays under 1 just above the plasmon, is looked for only where the plasmon lies under 5 eV.", "At 633 nm, depending on the polarisation, it reflects 73% across c and 64% along c, a contrast of 9 points.", "The absorption of a small sphere of it in water has no strong, clear peak between 0.5 and 5 eV, but rises to 107 μm² per μm³ by 5 eV. The sphere's plasmon needs ε₁ near −3.5 and a small ε₂.", "The remaining notes are on the crystal's structure and ground state.", "The crystal's relaxation began in space group C2/m with 7 atoms in the primitive cell, and ended within 0.03 Å of the higher symmetry of space group R-3m.", "The crystal lies 45 meV per atom above another structure of this formula, one from Alexandria in space group C2/m."]}, "run_times": {"this_property": ["r²SCAN single point with independent-particle optics (7 atoms, 400 k-points, 100-point k-mesh for the optics, 109 bands, k·p interpolation between the k-points): 3.8 min on 4 vCPUs (Intel Xeon)."]}}